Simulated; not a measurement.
{"formula": "C19H14BrNO5", "space_group": "P2_1", "property": "orbital make-up of the electronic states", "method": {"name": "r²SCAN+rVV10, with Löwdin's projections of the states", "program": "our DFT code", "known_error": "In our tests on 61 crystals, our DFT code and VASP agreed within 0.05 eV on a centre and 1 point on a share nine times in ten, but another choice of orbitals often changes a share by 10 to 60% of itself, and typically moves a centre by 0.1 eV, or by 0.3 for an early metal's d and 0.7 for a metal's p."}, "notes": ["Our DFT code projects the states on free atoms' orbitals, made orthogonal by Löwdin's method, and our own script averages over energy, so counts and shares are approximate.", "A shell's centre is the mean energy of the middle 80% of its filled states, over all its element's atoms, and its marks are the means around their 10% and 90% points. Its count includes its share of the bonds, so a formally empty shell has one too.", "What a shell has below the lowest energy that is counted, as in the 2s bands of N, O and F, is left out, so its count can be short.", "Energies are from the valence-band top, and states are counted down to −12 eV. A shell may have gaps between its marks, so its centre is a mean and needn't be a level. Weight in a distant band can pull a mark far out, and the centre too.", "The shares of the highest filled and the lowest empty state are means over any states that are degenerate with them. Those within 0.3 eV can differ, since a flatter band nearby can outweigh that state.", "The rest of the states lies in shells that aren't named, such as most elements' outer s, or in no orbital, as between the atoms.", "These states are calculated without spin–orbit coupling, which would split Br 4p.", "The remaining notes are on the crystal's structure and ground state.", "In a crystal of molecules, the gap in r²SCAN+rVV10 was typically 35 to 45% narrower than by G₀W₀ in our tests."], "values": {"filled_shells": {"C 2p": {"electrons_per_atom": 2.7, "centre_eV": -4.73, "lower_mark_eV": -9.3, "upper_mark_eV": -0.9}, "H 1s": {"electrons_per_atom": 0.7, "centre_eV": -5.28, "lower_mark_eV": -9.6, "upper_mark_eV": -2.5}, "O 2p": {"electrons_per_atom": 4.4, "centre_eV": -3.82, "lower_mark_eV": -8.3, "upper_mark_eV": -0.9}, "N 2p": {"electrons_per_atom": 1.9, "centre_eV": -7.96, "lower_mark_eV": -8.7, "upper_mark_eV": -5.8}, "Br 4p": {"electrons_per_atom": 5.0, "centre_eV": -2.03, "lower_mark_eV": -5.1, "upper_mark_eV": -0.5}}, "shares_within_0.3_eV_of_the_valence_band_top_percent": {"C 2p": 59, "O 2p": 20, "Br 4p": 19, "H 1s": 1, "the rest": 1}, "shares_within_0.3_eV_of_the_conduction_band_bottom_percent": {"O 2p": 40, "C 2p": 28, "N 2p": 25, "H 1s": 3, "the rest": 4}, "shares_of_the_highest_filled_state_percent": {"C 2p": 60, "Br 4p": 25, "O 2p": 14, "the rest": 1}, "shares_of_the_lowest_empty_state_percent": {"O 2p": 47, "N 2p": 34, "C 2p": 11, "H 1s": 4, "the rest": 3}}, "structure": {"cell": {"a": 12.333, "b": 5.905, "c": 12.015, "beta": 111.28}, "sites": [["C", "2a", 0.0179, -0.0171, 0.1658], ["C", "2a", 0.0577, 0.3195, 0.3025], ["C", "2a", 0.0534, 0.8257, 0.0983], ["C", "2a", 0.073, 0.8444, 0.7336], ["C", "2a", 0.0904, 0.1654, 0.2213], ["C", "2a", 0.0969, 0.4504, 0.8251], ["C", "2a", 0.1009, 0.5, 0.6267], ["C", "2a", 0.137, 0.6149, 0.748], ["C", "2a", 0.1588, 0.8518, 0.0838], ["C", "2a", 0.1944, 0.1944, 0.2016], ["C", "2a", 0.2281, 0.0402, 0.1331], ["C", "2a", 0.2357, 0.7389, 0.5828], ["C", "2a", 0.2535, 0.8548, 0.4906], ["C", "2a", 0.2701, 0.6616, 0.7978], ["C", "2a", 0.2997, 0.7836, 0.7022], ["C", "2a", 0.3509, 0.4581, 0.8382], ["C", "2a", 0.3414, 1.0155, 0.5179], ["C", "2a", 0.3901, 0.9399, 0.729], ["C", "2a", 0.4102, 0.0518, 0.6368], ["H", "2a", -0.0037, 0.6849, 0.0579], ["H", "2a", 0.0953, 0.2533, 0.3939], ["H", "2a", 0.0965, 0.4865, 0.305], ["H", "2a", 0.0922, 0.951, 0.669], ["H", "2a", 0.1083, 0.9307, 0.8199], ["H", "2a", 0.1879, 0.7279, 0.0341], ["H", "2a", 0.1985, 0.82, 0.399], ["H", "2a", 0.2488, 0.3404, 0.2397], ["H", "2a", 0.2889, 0.7752, 0.8745], ["H", "2a", 0.3082, 0.0672, 0.1171], ["H", "2a", 0.3206, 0.3076, 0.7837], ["H", "2a", 0.3568, 0.109, 0.4477], ["H", "2a", 0.4374, 0.5019, 0.8394], ["H", "2a", 0.4436, 0.9744, 0.8211], ["O", "2a", 0.0289, 0.3523, 0.5935], ["O", "2a", 0.1523, 0.5708, 0.5508], ["O", "2a", 0.1599, 0.2934, 0.8753], ["O", "2a", 0.3604, 0.5167, 0.0354], ["O", "2a", 0.4164, 0.1941, 0.991], ["N", "2a", 0.3754, 0.3843, 0.9647], ["Br", "2a", 0.465, 0.7615, 0.3253]], "relaxed_in": "r²SCAN+rVV10", "starting_structure": "a measured one from the Crystallography Open Database"}, "ground_state": {"method": "r²SCAN+rVV10", "program": "our DFT code", "energy_above_hull_meV_per_atom": 335, "magnetic_order": "none"}, "run_times": {"this_property": ["Our DFT code, r²SCAN+rVV10 single point with density of states (80 atoms, 45 k-points, 250-point k-mesh for the density of states): 10 min on 16 vCPUs (Intel Xeon)."]}}